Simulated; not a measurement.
{"formula": "Ca8PtN4", "space_group": "F-43m", "property": "lattice thermal conductivity", "of": {"temperature_K": 600}, "method": {"name": "the phonons' Boltzmann equation with three-phonon, four-phonon and isotope scattering, and wave-like tunnelling between branches, on forces from r²SCAN", "program": "The DFT code, phono3py 4.13 and FourPhonon 1.3, with our own scripts for the force constants", "known_error": "In our tests near 300 K, some in PBEsol, crystals that were too anharmonic for this method or had imaginary modes came out at 0.3 to 4 times the measured value."}, "notes": ["The crystal is taken as perfectly ordered, and any mixing of its elements on one kind of site, as in a solid solution, would usually lower the conductivity, and greatly if their masses differ widely.", "An element's sites are numbered in the order in which the structure lists them.", "Wavevectors q are in the reciprocal axes of the conventional cell.", "The values leave out spin–orbit coupling.", "The remaining notes are on the crystal's structure and ground state.", "With spin–orbit coupling a gap in r²SCAN is usually too narrow, so it needn't be nearer the real one than the gap without."], "caution": "Some of these results are doubtful; see the notes after them.", "values": {"conductivity_W_per_m_K": null}, "structure": {"cell": {"a": 10.546}, "sites": [["Ca", "16e", 0.1454, 0.1454, 0.1454], ["Ca", "16e", 0.608, 0.608, 0.608], ["Pt", "4a", 0, 0, 0], ["N", "16e", 0.3765, 0.3765, 0.3765]], "relaxed_in": "r²SCAN", "starting_structure": "a calculated one from the Alexandria database"}, "ground_state": {"method": "r²SCAN", "program": "dft", "energy_above_hull_meV_per_atom": 88, "magnetic_order": "none"}, "notes_on_the_results": {"notes": ["The conductivity isn't settled, since at 600 K the calculated widths of its phonons are on average 11.3% of their frequencies, and we trust this perturbation theory only up to 8%. The fitted force constants give no imaginary phonon.", "The solution itself came to 0.66 W/(m K), as a mean over directions. That and the figures below may be far off, and count as no values. In our tests, crystals that were too anharmonic mostly came out at 0.4 to 0.9 times their measured conductivities, but CuI at 4 times. The force constants were fitted to the forces in 60 randomly displaced supercells, with Born charges found by perturbation theory with r²SCAN.", "The heat capacity is 1.78 MJ/(m³ K). In displacements as large as classical thermal motion's, the cubic forces are 24% of the harmonic ones. The strongest bonds set that figure, which says little of a loosely held atom. Over all the modes, most of which carry little heat, the phonons' widths are on average 11.3% of their frequencies. Four-phonon collisions make 7% of the scattering of those that carry the heat.", "Half of the heat is carried by phonons below 88 cm⁻¹, and nine tenths below 230, in a spectrum that reaches 483. Half is carried by free paths of over 1.8 nm, in modes that hold 2.9% of the heat capacity. Half is carried by phonons that are faster than 1.7 km/s, and half by those that live longer than 0.87 ps. These medians follow whichever modes still carry the heat, so more scattering can raise them.", "By frequency, in steps of 50 cm⁻¹ from zero, the shares of the heat are 35, 23, 21, 7, 4, 2, 2 and 3%, with 2% above 400. By branch, counted from the lowest at each wavevector, the first 6 carry 10, 13, 12, 6, 15 and 16%, and the other 33 together 28%.", "These are the 8 modes with the largest shares of the heat on this mesh of 729 wavevectors, each with its number of equivalent wavevectors, its frequency, speed and lifetime, and their joint share: branch 3 at q = (2/9, 0, 0), ×6, 29 cm⁻¹, 3.6 km/s, 4.8 ps, 4.1%; branch 3 at q = (1/9, 1/9, 1/9), ×8, 28 cm⁻¹, 4.0 km/s, 2.5 ps, 3.6%; branch 2 at q = (1/9, 1/9, 1/9), ×8, 10 cm⁻¹, 1.6 km/s, 12 ps, 2.6%; branch 1 at q = (1/9, 1/9, 1/9), ×8, 10 cm⁻¹, 1.6 km/s, 12 ps, 2.6%; branch 1 at q = (2/9, 2/9, 0), ×12, 14 cm⁻¹, 1.4 km/s, 13 ps, 2.4%; branch 1 at q = (2/9, 0, 0), ×6, 15 cm⁻¹, 1.8 km/s, 11 ps, 2.2%; branch 2 at q = (2/9, 0, 0), ×6, 15 cm⁻¹, 1.8 km/s, 11 ps, 2.2%; branch 2 at q = (1/3, 1/9, 1/9), ×24, 22 cm⁻¹, 1.8 km/s, 3.2 ps, 1.9%. The modes nearest Γ also stand for the longer waves that the mesh misses, so their shares, and those of the lowest frequencies, depend on the mesh.", "It would be 4% higher without four-phonon scattering, the same with one isotope of each element, and the same by relaxation times. Tunnelling between modes gives 53% of it, or 0.35 W/(m K), which is left out of the shares of the heat above. Our own correction for the longest sound waves, which phono3py's mesh samples poorly, gives 4% of the conductivity. In grains of 100 nm, whose walls scatter every phonon, it is 0.64 W/(m K), or 97% as much. That includes 0.35 W/(m K) of tunnelling, which was calculated again with the walls' scattering added to the modes' widths. Of the heat in those grains, tunnelling aside, half is carried below 91 cm⁻¹ and nine tenths below 235, and the lowest three branches carry 33%. Tunnelling isn't calculated again for the mean values without four-phonon scattering and with one isotope of each element, but is held at 0.35 W/(m K).", "By the fitted force constants, the lowest optical mode at Γ is 63 cm⁻¹, with 58% of its kinetic energy on Pt and 37% on Ca (25% on Ca2 and 12% on Ca1); and the lowest mode of the waves that double the cell, at L, is 26 cm⁻¹, moving the atoms mostly across the wavevector, with 67% of its kinetic energy on Pt and 29% on Ca (20% on Ca1). Under 40 cm⁻¹ the fit can be off by tens of cm⁻¹, and can hide a weak instability. A mode can be low because its atoms are heavy, so these shares needn't show which atom is held most loosely.", "At 600 K its phonons are strongly damped. Heat then also shifts their frequencies, which is left out, and can change the value by a third or more.", "A separate calculation of its harmonic spectrum, by frozen waves, found no imaginary mode at its own wavevectors.", "The remaining notes are on the crystal's structure and ground state.", "At its size, the gap in r²SCAN is typically 20 to 40% too narrow, by our tests, and can be under half the real one."]}, "run_times": {"this_property": ["Drawing of randomly displaced supercells: 1 s on 4 vCPUs (AMD EPYC).", "r²SCAN single point, 64 runs: from 6 s (39 atoms, 9 k-points) to 54 s (65 atoms, 12 k-points) on 16 vCPUs, summing to 20 min.", "r²SCAN DFPT permittivity and Born charges with their ground state (13 atoms, 5×5×5 k-mesh, further k-points of its own for the field's response): 43 s on 16 vCPUs (Intel Xeon).", "phono3py and FourPhonon, phonon Boltzmann transport with three-phonon scattering and randomly sampled four-phonon processes, after a fit of force constants to given forces (13 atoms, 729 three-phonon q-points): 68 s on 16 vCPUs (Intel Xeon).", "Together these used 5.8 vCPU-hours."]}}